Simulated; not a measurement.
{"formula": "Re", "space_group": "P6_3/mmc", "property": "the elastic constants, and the bulk, shear and Young's moduli", "method": {"name": "small strains, starting from the crystal as relaxed in vdW-DF2", "program": "VASP 6.6.1", "run_in": "vdW-DF2", "as_run": ["VASP strained the relaxed crystal, in vdW-DF2."], "in_general": "The cell is strained slightly along each independent direction, its atoms are relaxed, and the elastic constants are read from the stresses, in the ground state's own method and magnetic order. The moduli are Hill's means for a dense polycrystal at 0 K. They say how a perfect crystal gives at first, and nothing of when it yields or breaks. Our DFT code, VASP or ABINIT gives the forces and stresses, and our own scripts fit the constants to them. Outside our DFT code they also relax the atoms, and they correct VASP's stress for its cutoff."}, "notes": ["VASP strained the relaxed crystal, in vdW-DF2."], "structure": {"cell": {"a": 2.837, "c": 4.574}, "sites": [["Re", "2c", "1/3", "2/3", 0.25]], "relaxed_in": "vdW-DF2", "starting_structure": "a measured one from the Crystallography Open Database"}, "values": {"bulk_modulus_in_GPa": 307, "shear_modulus_in_GPa": 147, "Young's_modulus_in_GPa": 380}, "notes_on_the_results": {"notes": ["Elastic constants in GPa (atoms relaxed under strains of about 2%, x along a and y in the plane of a and b): C₁₁ = 514, C₁₂ = 223, C₁₃ = 182, C₃₃ = 566, C₄₄ = 130.", "A polycrystal, by Hill's mean: bulk modulus 307 GPa, shear modulus 147 GPa, Young's modulus 380 GPa, Poisson's ratio 0.29."]}, "run_times": {"this_calculation": ["The learned potential PET-OMat, finite-difference Hessian to precondition DFT's relaxation, 4 runs (2 atoms): 1 to 9 s each on 4 vCPUs (AMD EPYC), summing to 20 s.", "VASP, vdW-DF2 relaxation in a fixed cell for the elastic constants, 4 runs (2 atoms, 15,138 k-points): from 63 s (1 step) to 32 min (7 steps) on 16 vCPUs, summing to 59 min.", "Together these used 16 vCPU-hours."]}}